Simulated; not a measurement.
{"formula": "MnAuO3", "space_group": "P2_1/m", "property": "band gap and magnetic moments under pressure", "method": {"name": "r²SCAN+U (U = 1.7 eV on Mn), from cells of slightly less and more volume with the shape and atoms relaxed, at 0 K", "program": "dft", "known_error": "In our tests of r²SCAN on nine mostly stiff crystals without moments, the gap's dE/d ln V was on average 1.0 eV from the measured one and its dE/dP 7 meV per GPa, though a soft crystal's error per GPa can be many times that, and those tests say nothing of a magnet's slopes."}, "notes": ["The slopes leave out spin–orbit coupling, which can change them.", "The remaining notes are on the crystal's structure and ground state.", "In our tests on oxides, the gap in r²SCAN with a U missed measured ones by 0.5 eV on average, and was about as often too wide as too narrow.", "r²SCAN+U can choose the wrong magnetic order, or give one to a crystal that really has none."], "structure": {"cell": {"a": 4.47, "b": 5.939, "c": 4.942, "beta": 97.15}, "sites": [["Mn", "2e", 0.4692, 0.25, 0.5297], ["Au", "2a", 0, 0, 0], ["O", "2e", 0.249, 0.25, 0.8805], ["O", "4f", 0.2681, 0.5047, 0.3501]], "relaxed_in": "r²SCAN+U (U = 1.7 eV on Mn)", "starting_structure": "a calculated one from the Alexandria database"}, "values": {"gap_slope_with_pressure_meV_per_GPa": 24.9, "gap_slope_with_log_volume_eV": -1.9, "least_direct_gap_slope_with_log_volume_eV": -1.82, "log_moment_slope_with_log_volume": 0.11, "hydrostatic_bulk_modulus_GPa": 76.3}, "ground_state": {"method": "r²SCAN+U", "program": "dft", "energy_above_hull_meV_per_atom": 72, "band_gap_eV": 1.34, "band_gap_with_spin_orbit_eV": 1.33, "magnetic_order": "antiferromagnetic"}, "notes_on_the_results": {"notes": ["With 2% less and more volume (steps of 0.02 in ln V), and the shape and atoms relaxed, in the same magnetic order, the pressure changes by +1.62 and −1.43 GPa, which is a bulk modulus of 76.3 GPa. Each 1% of volume changes a by 0.70%, b by 0.13% and c by 0.22%, and the angles too.", "The r²SCAN+U gap changes by +36 meV when squeezed and by −39 meV when stretched, so dE/d ln V is −1.90 eV and dE/dP is 24.9 meV per GPa.", "The least direct gap changes by +34 meV when squeezed and by −39 meV when stretched, so its dE/d ln V is −1.82 eV and its dE/dP is 23.9 meV per GPa.", "The integral of the spin density's size, which is 0.83 μB per atom, changes by −0.23% when squeezed and by +0.20% when stretched, so d ln m/d ln V is 0.11."]}, "run_times": {"this_property": ["r²SCAN+U relaxation in a fixed cell, 9 runs (20 atoms, 160 k-points, spin-polarised): from 22 s (1 step) to 52 s (5 steps) on 16 vCPUs (AMD EPYC), summing to 5.2 min.", "r²SCAN+U single point with band energies, 3 runs (20 atoms, 160 k-points, bands at 65 k-points, spin-polarised): 24 to 26 s each on 16 vCPUs (AMD EPYC), summing to 75 s.", "Together these used 1.7 vCPU-hours."]}}